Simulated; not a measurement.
{"subject": "Diffusion of one Na adatom on Ag(100)", "series": ["Adatoms on Ag(100), in which the adatom changes", "Na adatoms on metals' fcc (100) faces, in which the substrate's metal changes"], "substrate": "The cell has Ag₈₀ and one adatom, in 11.53 × 11.53 Å at 90°, and is 23.7 Å high. It was cut from the fcc crystal (a = 4.077 Å in r²SCAN+rVV10), with close-packed rows along x, and its lowest 32 atoms are held. The clean slab was relaxed in each semilocal method, also from one random shake, which found nothing lower by over 0.02 eV. No other reconstruction was tried, whatever the real face does.", "method": {"r²SCAN+rVV10": "Plane-wave PAW in the DFT code, with a cutoff of 450 eV (the middle of a smooth one), 3 × 3 k-points centred on Γ, Gaussian smearing of 0.15 eV extrapolated to zero, and a dipole correction. Sites and saddles were run without spin, unless a test of each found a lower magnetic state. Each site and saddle is converged to 0.03 eV/Å on DFT's own forces, and each saddle's DFT curvature along its path is negative or nearly zero, unless a doubt says otherwise. Forces had an SCF tolerance of 1e-6 eV an atom, which is looser than the default. Each energy had the default, and the program's search for lower electronic states.", "PBEsol": "Converged in the same way at its own lattice constant (-0.6%), with a cutoff of 420 eV. Its points began at r²SCAN+rVV10's, and it had no search of its own for other sites or paths.", "RPBE": "Converged in the same way at its own lattice constant (+3.3%), with a cutoff of 420 eV. Its points began at r²SCAN+rVV10's, and it had no search of its own for other sites or paths.", "search": "The learned potential PET-MAD-S v1.6.0, corrected to this case's 7 r²SCAN+rVV10 points, proposed the structures. From 4 unlike places it found 1 site and traced 1 path between sites, and 2 exchanges with one surface atom, of which DFT followed the lowest if it came within about 0.6 eV of the hops. Every energy here is DFT's, but which sites a saddle joins, and the stability of each point in other directions, rest on that corrected potential. An exchange that DFT didn't follow can still end far below the adatom's lowest site.", "left_out": "The energies have no zero-point or thermal part, and no spin–orbit coupling. The cell is neutral, and the surface has no defects but those named."}, "known_errors": ["Against 87 measured barriers on flat faces, mostly of metals, r²SCAN+rVV10's median error is 26% (0.08 eV), more often too high than too low, which misses our mark of 20%. Between cases that share an adatom or a substrate and differ by over 0.1 eV, it has the right order in 169 of 186 pairs, with a mean error of 47% of the mean difference. The measurements have errors too, and those of different laboratories sometimes differ severalfold. On the 67 that all three have, the median errors are 25% in r²SCAN+rVV10, 26% in PBEsol and 19% in RPBE.", "Against 26 measured adsorption energies of metal atoms, nearly all on metals, r²SCAN+rVV10's median error is 26% (0.53 eV; always guessing the measured median gives 15%), and it binds too strongly in 21. That misses our mark of 10%.", "A harder search from other starts, begun on another potential, was made for 24 random cases of this sort. It changed none of 31 barriers by over 0.03 eV, and 2 more had a value in only one of the searches. Rearranged structures are only met by chance, and it met one over 0.1 eV below the usual search's lowest in 1 of those cases. In one its lowest site was 1.6 eV (20%) higher.", "In 15 random cases on flat metals, two more layers with a finer k-mesh and more vacuum changed barriers by a mean of 0.01 eV (2% of their mean size) and at most 0.03 eV, and adsorption energies by a mean of 0.04 eV (1% or less of their mean size) and at most 0.14 eV. In 1 case the larger cell gave no barrier. In one more the two cells' lowest sites were unlike structures, 2.8 eV apart.", "In 11 random cases on flat metals, a wider cell changed barriers by a mean of 0.01 eV (3% of their mean size) and at most 0.07 eV, and adsorption energies by a mean of 0.04 eV (1% of their mean size) and at most 0.11 eV. In one more the two cells' lowest sites were unlike structures, 1.1 eV apart."], "meanings": "An adsorption energy is from the clean slab and the free atom, and is negative where the atom binds. A barrier for hopping is the highest saddle on the lowest route that was found from the adatom's lowest site to a copy of it, less that site's energy. A structure counts as rearranged, and not as a site, if an atom of the slab has left its place, or if the adatom lies over 2 Å below where it would touch the slab from above (by covalent radii).", "energies_eV": {"barrier for hopping, in the easiest direction": {"r²SCAN+rVV10": 0.134, "PBEsol": 0.143, "RPBE": 0.142}, "adsorption energy": {"r²SCAN+rVV10": -1.842, "PBEsol": -1.869, "RPBE": -1.48}}, "agreement_between_methods": ["The barrier for hopping spans 0.009 eV among these 3 methods, or 6% of their mean size.", "The adsorption energy spans 0.389 eV among these 3 methods, or 22% of their mean size.", "They agree on the sign of each energy that more than one of them gives."], "rates_per_second": {"about": "At 25, 100, 250 and 400 °C, for crossing one copy of that saddle from the site that its barrier counts from, by transition-state theory with no tunnelling or recrossing. Every method takes r²SCAN+rVV10's prefactors, which treat the adatom alone, on a held slab, as a quantum harmonic oscillator. The prefactors haven't been checked against measurements, and an error of 0.1 eV in a barrier changes a rate 49-fold at 25 °C and 5.6-fold at 400 °C.", "hopping, in the easiest direction": {"prefactor": "2.1e12, 2.1e12, 2.1e12, 2.1e12 (from vibrations of 2.3, 2.3 and 4.6 THz at the site, and 2.3 and 5.0 THz across the saddle)", "note": "The barrier is under 3 kT from 250 °C in r²SCAN+rVV10, and from 400 °C in PBEsol and RPBE. The motion is then no longer by separate hops, and the rate is only a scale.", "r²SCAN+rVV10": "1.2e10, 3.3e10, 1.1e11, 2.1e11", "PBEsol": "8.1e9, 2.5e10, 8.9e10, 1.8e11", "RPBE": "8.5e9, 2.6e10, 9.1e10, 1.8e11", "fastest_over_slowest": "1.4, 1.3, 1.2, 1.2"}}, "routes_in_r²SCAN+rVV10": {"barrier for hopping, in the easiest direction": "Routes of this height span the whole plane. On the corrected potential one of them has 1 move, of 2.9 Å, and advances by (0.0, -2.9) Å."}, "sites_and_saddles_in_r²SCAN+rVV10": {"lowest site": {"place": "a fourfold hollow", "nearest_neighbours_A": "4 Ag at 3.04", "height_over_the_clean_slab's_outermost_atom_A": 2.24, "most_displaced_atom_of_the_slab": "Ag, by 0.03 Å", "adatom's_Bader_charge_e": 0.81, "adatom's_Hirshfeld_moment_muB": 0.0, "change_in_the_work_function_eV": -0.92, "atoms_around_the_adatom_A": "Na 0.00 0.00 0.00; Ag 1.44 -1.44 -2.26; Ag -1.45 -1.44 -2.26; Ag 1.44 1.45 -2.26; Ag -1.45 1.44 -2.26; Ag 0.00 0.00 -4.27"}, "saddle of the hop": {"energy_over_the_lowest_site_eV": 0.134, "place": "a bridge", "nearest_neighbours_A": "1 Ag at 2.86, 1 Ag at 2.87", "height_over_the_clean_slab's_outermost_atom_A": 2.39, "most_displaced_atom_of_the_slab": "Ag, by 0.08 Å", "adatom's_Bader_charge_e": 0.82, "adatom's_Hirshfeld_moment_muB": 0.0, "change_in_the_work_function_eV": -1.04, "adatom's_rough_share_of_the_motion_along_the_path": 0.99, "atoms_around_the_adatom_A": "Na 0.00 0.00 0.00; Ag -1.46 0.00 -2.47; Ag 1.46 0.00 -2.47; Ag -1.43 -2.85 -2.38; Ag 1.43 -2.85 -2.38; Ag -1.43 2.86 -2.38; Ag 1.43 2.86 -2.38"}}, "clean_surface": {"work_function_eV": {"r²SCAN+rVV10": 4.29, "PBEsol": 4.39, "RPBE": 4.06}, "top_layer's_d_band_centre_from_the_Fermi_level_eV": {"r²SCAN+rVV10": {"Ag": -4.38}}}, "free_atom": {"moment_muB": {"r²SCAN+rVV10": 1.0, "PBEsol": 1.0, "RPBE": 1.0}}, "run_times": ["r²SCAN+rVV10 relaxation of a bulk metal in the DFT code (1 atoms): 8 s on 8 vCPUs (AMD EPYC).", "r²SCAN+rVV10 relaxation of a clean slab (80 atoms): 456 s on 16 vCPUs (AMD EPYC).", "search for sites and paths on the learned potential PET-MAD-S v1.6.0 (81 atoms): 94 s on 8 vCPUs (Intel Xeon).", "r²SCAN+rVV10 single points that steer the search in the DFT code (81 atoms): 17 s on one H100.", "search for sites and paths on the learned potential PET-MAD-S v1.6.0, corrected to the DFT points so far, 2 runs (81 atoms): 154 to 218 s each on 8 vCPUs (Intel Xeon).", "r²SCAN+rVV10 points that settle a minimum, and its search for lower states, in the DFT code (81 atoms): 54 s on one H100.", "r²SCAN+rVV10 points that settle a saddle, and its search for lower states, in the DFT code (81 atoms): 47 s on one H100.", "r²SCAN+rVV10 single point of a clean slab, with the search for lower states, in the DFT code (80 atoms): 440 s on 16 vCPUs (AMD EPYC).", "r²SCAN+rVV10 states of a free atom in the DFT code (1 atoms): 26 s on 8 vCPUs (AMD EPYC).", "r²SCAN+rVV10 single points for the adatom's vibrations in the DFT code, 2 runs (81 atoms): 23 to 24 s each on one H100.", "PBEsol relaxation of a bulk metal in the DFT code (1 atoms): 8 s on 8 vCPUs (AMD EPYC).", "PBEsol relaxation of a clean slab, 2 runs (80 atoms): 26 to 237 s each on 16 vCPUs (AMD EPYC).", "PBEsol single point of a clean slab, with the search for lower states, in the DFT code (80 atoms): 247 s on 16 vCPUs (AMD EPYC).", "PBEsol states of a free atom in the DFT code (1 atoms): 9 s on 8 vCPUs (AMD EPYC).", "PBEsol points that settle a minimum, and its search for lower states, in the DFT code (81 atoms): 51 s on one H100.", "PBEsol points that settle a saddle, and its search for lower states, in the DFT code (81 atoms): 31 s on one H100.", "RPBE relaxation of a bulk metal in the DFT code (1 atoms): 8 s on 8 vCPUs (AMD EPYC).", "RPBE relaxation of a clean slab, 2 runs (80 atoms): 24 to 261 s each on 16 vCPUs (AMD EPYC).", "RPBE single point of a clean slab, with the search for lower states, in the DFT code (80 atoms): 280 s on 16 vCPUs (AMD EPYC).", "RPBE states of a free atom in the DFT code (1 atoms): 10 s on 8 vCPUs (AMD EPYC).", "RPBE points that settle a minimum, and its search for lower states, in the DFT code (81 atoms): 34 s on one H100.", "RPBE points that settle a saddle, and its search for lower states, in the DFT code (81 atoms): 41 s on one H100."]}